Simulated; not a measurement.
{"formula": "Ni2Zn3Si", "space_group": "Fd-3m", "property": "vacancy", "of": {"defect": "Ni vacancy", "charge": 0}, "method": {"name": "r²SCAN supercell, relaxed in a fixed cell", "program": "dft", "known_error": "In 25 pure metals the vacancy's energy was 0.3 eV from the measured one on average and up to 1.1 eV off; no alloy or metallic compound was checked, and of magnetic compounds only two oxides, whose O vacancies were 0.3 and 0.9 eV too high."}, "notes": ["It is in a supercell of 96 atoms that repeats every 10.6 Å.", "In the compound the chemical potential of Ni is at most its element's, and wherever it is lower, the vacancy costs less by as much."], "structure": {"origin_choice": 2, "cell": {"a": 10.591}, "sites": [["Ni", "32e", 0.2113, 0.2113, 0.2113], ["Zn", "48f", 0.4377, 0.125, 0.125], ["Si", "16c", 0, 0, 0]], "relaxed_in": "r²SCAN", "starting_structure": "a calculated one from the Materials Project"}, "values": {"formation_energy_with_its_atom_put_in_its_element_eV": 1.38, "the_same_with_no_atom_moved_eV": 1.49, "element_as": "ferromagnetic fcc Ni (space group Fm-3m)", "change_of_net_moment_muB": 0.0}, "ground_state": {"method": "r²SCAN", "program": "dft", "energy_above_hull_meV_per_atom": 0, "magnetic_order": "none"}, "notes_on_the_results": {"notes": ["Relaxing moves the nearest atoms: 3 Si by under 0.01 Å; 6 Zn by 0.05 Å inwards on average; 3 Ni by 0.02 Å inwards.", "A learned potential (PET-OMat) gave DFT its first guess, and found no other low minimum by pushing the atoms around this vacancy."]}, "run_times": {"this_property": ["The learned potential PET-OMat, relaxations of a supercell with a vacancy (95 atoms, 1 defect position): 28 s on 16 vCPUs (AMD EPYC).", "r²SCAN relaxation in a fixed cell, 2 runs (3×3×3 k-mesh, 4 steps): 97 s (95 atoms) and 2.8 min (96 atoms) on 16 vCPUs (Intel Xeon).", "r²SCAN single point, 5 runs: from 15 s (24 atoms, 8×8×8 k-mesh) to 6.8 min (95 atoms, 128 k-points) on 16 vCPUs (Intel Xeon), summing to 16 min.", "r²SCAN single point (24 atoms, 108 k-points): 20 s on 4 vCPUs (Intel Xeon).", "Together these used 5.5 vCPU-hours.", "Its runs, timed or not, include those on the perfect crystal, but not any shared ones behind its element's energy."]}}